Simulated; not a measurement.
{"property": "adsorption energy", "adsorbate": "AlMe3", "adsorbate_name": "trimethylaluminium", "adsorbate_formula": "C3H9Al", "surface": "bare tetragonal SrTiO₃(001), SrO-ended", "series": ["Adsorption of the methylaluminium chlorides on bare tetragonal SrTiO₃(001), SrO-ended, changing the number of Cl", "Adsorption of compounds of Al on bare tetragonal SrTiO₃(001), SrO-ended, changing the ligands", "Adsorption of the compounds MMe3 on bare tetragonal SrTiO₃(001), SrO-ended, changing the central atom M", "Adsorption of AlMe3 on bare TiO₂ and SrTiO₃, changing the form and face"], "definition": "The energy of the slab with one adsorbate, less those of the relaxed clean slab and the free adsorbate, so that a negative one means binding. It has no zero-point, thermal or spin–orbit term.", "method": "Plane-wave PAW DFT, with a dipole correction and Gaussian smearing of 0.01 eV, extrapolated to none. r²SCAN+rVV10 relaxed the slabs at a cutoff of 570 eV with a shifted 2×2 mesh. rev-vdW-DF2, RPBE-D3, HSE06-D3 and ωB97M-V are self-consistent single points on those structures, at 510 eV (570 for ωB97M-V). D3 is the dftd3 library's, with zero damping for RPBE and Becke–Johnson damping for HSE06. The free adsorbate is in a box, at Γ, relaxed from a conformer that the learned potential OrbMol chose. The DFT code's cutoffs are the middle of a smooth edge, and its single points have its search for lower electronic states. The slab's runs have no spin, and that with the adsorbate was tested for a magnetic state.", "slab": "The slab was cut from the bulk crystal, with 5 planes, of which the lowest 2 are held. Its back is bare and relaxed. Its cell has 24 Sr, 56 O and 16 Ti, and one adsorbate on one side, which is 0.83 per nm².", "search": "The learned potential PET-MAD with D3 and another learned potential proposed poses from 240 starts and 48 further moves. DFT took a few steps in 8 trials, and went on to relax 4. The search was for the whole molecule, and didn't look for its reactions, whose products may lie much lower. Starts were put in contact, so a barrier may lie between the gas and a structure here.", "known_errors": "Against 25 measured energies of small molecules on bare MgO, TiO₂ and ZnO, r²SCAN+rVV10 passed our check. It missed them by 0.12 eV on average (20% of their mean), always binding too strongly, and changes between like cases by 0.08 eV (23%). The other methods' errors in the energies were 9% in rev-vdW-DF2, 17% in RPBE-D3, 24% in HSE06-D3 and 19% in ωB97M-V. None of those adsorbates had Al, so this case counts as unchecked. In 76 adsorptions of molecules on silicon and, less often, its oxide and nitride, mostly weak ones, the mean differences from our values corrected to CCSD(T) were 8% (0.05 eV) for r²SCAN+rVV10, 10% for rev-vdW-DF2, 12% for ωB97M-V, 15% for RPBE-D3 and 17% for HSE06-D3. In 70 random cases, two searches that were at least as thorough as this one differed by over 0.05 eV in five (by up to 1.2 eV, or about 50%), and in a sixth only one of them found a minimum with the molecule whole. So a lower structure is missed in a few per cent or more. In 25 cases, 1.3 to 2 times the area moved the energy by 0.02 eV on average (1%), and 0.19 at most. In 27 cases on nine crystalline faces, a slab half as thick again moved it by 0.01 eV on average (1%) and 0.08 at most, but on rutile TiO₂(110) the thickness moved it by up to 0.3 eV (12%).", "notes": ["This slab is the plain cut of the crystal's low-temperature form, and leaves out any reconstruction of the real face.", "The energies count from a single molecule, but its vapour can be largely dimers or larger clusters, from which it would bind less strongly."], "adsorption_energy_eV": {"r²SCAN+rVV10": -3.2, "rev-vdW-DF2": -2.81, "RPBE-D3": -2.92, "HSE06-D3": -3.42, "ωB97M-V": -3.23}, "agreement": "The 5 functionals agree on the sign. They span 0.61 eV, or 19% of r²SCAN+rVV10's value.", "the_same_from_half_of_Al2Me6_eV": {"r²SCAN+rVV10": -2.64, "rev-vdW-DF2": -2.36, "RPBE-D3": -2.51, "HSE06-D3": -2.9, "ωB97M-V": -2.74}, "log10_of_the_desorption_rate_per_s": {"about": "Only an estimate, which takes the binding energy for the barrier. Its prefactor of 1e16 per second is assumed, and could be off by two or three powers of ten. Each 0.1 eV of error in the energy is about another, and r²SCAN+rVV10 mostly binds too strongly, so the true rate is probably higher, and may lie outside the range. A reaction may come first.", "150 °C": {"r²SCAN+rVV10": -22, "range_over_the_functionals": [-25, -17]}, "300 °C": {"r²SCAN+rVV10": -12, "range_over_the_functionals": [-14, -9]}}, "in_r²SCAN+rVV10": {"geometry": {"about": "A bond here is a distance within 0.4 Å of the sum of two covalent radii, or 0.3 Å with H.", "binding": "Its Al is bonded to 1 O of the surface; 3 of its C are each bonded to 1 Sr of the surface.", "bonds_to_the_surface": {"adsorbate Al (which had bonds to 3 C) to surface O (which had bonds to 4 Sr and 1 Ti)": {"ang": [1.77], "bond_index_ICOBI": [0.73]}, "adsorbate C (which had bonds to 1 Al and 3 H) to surface Sr (which had bonds to 8 O)": {"ang": [2.87, 3.02, 3.03], "bond_index_ICOBI": [0.03, 0.03, 0.03]}}, "height_of_its_lowest_Al_over_the_outermost_O_and_Sr_ang": 2.0, "its_most_changed_bonds_free_and_adsorbed_ang": {"Al–C": [[1.953, 2.022], [1.953, 2.021], [1.953, 2.02]], "C–H": [[1.092, 1.103], [1.092, 1.1], [1.095, 1.103], [1.092, 1.1]]}, "angles_free_and_adsorbed_deg": {"at its bonded Al": [[120.0, 120.0, 120.0], [107.3, 107.3, 113.0]]}, "largest_move_in_the_slab_but_for_H_ang": {"O": 0.17}, "shortest_distance_to_its_periodic_images_ang": 5.92}, "parts_of_the_energy_eV": {"straining_the_slab": 0.34, "straining_the_adsorbate": 0.79, "between_its_periodic_images_without_the_slab": 0.0, "joining_the_two_in_those_shapes": -4.33}, "rVV10's_term_within_the_whole_eV": -0.37, "bader_charges_e": {"net_on_the_adsorbate's_atoms": -0.03, "at_its_closest_bonds_before_and_after": {"adsorbate Al (which had bonds to 3 C)": [2.35, 2.43], "surface O (which had bonds to 4 Sr and 1 Ti)": [-1.39, -1.6], "adsorbate C (which had bonds to 1 Al and 3 H)": [-0.75, -0.7], "surface Sr (which had bonds to 8 O)": [1.61, 1.61]}}, "dipole_of_the_free_adsorbate_debye": 0.0, "shift_of_the_vacuum_level_on_adsorption_eV": 0.93, "other_relaxed_structures": [{"binding": "Its Al is bonded to 1 O of the surface; 2 of its C are each bonded to 1 Sr of the surface.", "closest_bonds": ["adsorbate Al (which had bonds to 3 C) to surface O (which had bonds to 4 Sr and 1 Ti), 1.77 Å", "adsorbate C (which had bonds to 1 Al and 3 H) to surface Sr (which had bonds to 8 O), 2.90 Å"], "energy_from_the_same_zero_eV": -3.17}], "structure": {"about": "In Å, from the slab's nearest atom, with z along the outward normal.", "cell_ang": [[11.005, 0.0, 0.0], [0.0, 11.005, 0.0], [0.0, 0.0, 29.0]], "adsorbate": ["Al -0.07 0.00 1.77", "C 0.83 1.68 2.45", "H 1.74 2.03 1.95", "H 1.10 1.52 3.49", "H 0.14 2.54 2.49", "C -1.96 0.00 2.47", "H -2.57 0.90 2.26", "H -1.84 0.01 3.56", "H -2.57 -0.89 2.27", "C 0.82 -1.69 2.44", "H 0.13 -2.55 2.50", "H 1.73 -2.05 1.95", "H 1.10 -1.52 3.49"], "nearest_atoms_of_the_slab": ["O 0.00 0.00 0.00", "O 2.92 -2.78 -0.16", "O 2.93 2.80 -0.16", "Sr -2.71 0.00 -0.30", "Sr 0.09 2.78 -0.28", "Sr 0.08 -2.78 -0.28", "O -2.68 2.80 -0.16", "O -2.68 -2.79 -0.16", "Sr 2.88 -0.01 -0.30", "O -5.45 0.01 -0.16"]}}, "orbital_levels_from_the_vacuum_eV": {"about": "A thin slab's edges differ from a thick crystal's, and may be those of either face. An empty level within 1.2 eV of the vacuum is left out.", "r²SCAN+rVV10": {"clean_slab_over_the_whole_zone": {"highest_filled": -4.12, "lowest_empty": -1.72}, "free_adsorbate": {"highest_filled": -6.51}, "clean_slab_on_the_mesh": {"highest_filled": -4.13, "lowest_empty": -1.39}, "with_the_adsorbate_on_the_mesh": {"highest_filled": -5.04, "lowest_empty": -2.31, "shares_of_those_on_the_adsorbate": [0.0, 0.0]}}, "HSE06": {"clean_slab_over_the_whole_zone": {"highest_filled": -4.76, "lowest_empty": -1.23}, "free_adsorbate": {"highest_filled": -7.15}, "with_the_adsorbate_on_the_mesh": {"highest_filled": -5.71, "lowest_empty": -1.83, "shares_of_those_on_the_adsorbate": [0.0, 0.0]}}}, "runs_below": "They are those on the slab with its adsorbate, and any that ran out of memory. The references' had like inputs, and are left out with their warnings. The first steps were stopped after six on purpose, which the DFT code can call a failure.", "run_times": ["relaxations with a learned potential, and not DFT (109 atoms): 20 s on one shared H100.", "search for poses with the learned potential PET-MAD-S 1.6.0 and D3 (109 atoms): 1,112 s on 16 vCPUs (Intel Xeon).", "r²SCAN+rVV10 first steps from several poses in the DFT code, 2 runs (109 atoms): 1,053 to 1,145 s each on 8 vCPUs (AMD EPYC).", "r²SCAN+rVV10 relaxation, 3 runs (109 atoms): 133 to 755 s each on 8 vCPUs (AMD EPYC, Intel Xeon).", "r²SCAN+rVV10 single point, 2 runs (109 atoms): 424 to 520 s each on 16 vCPUs (AMD EPYC).", "rev-vdW-DF2 and RPBE single points (109 atoms): 167 s on 8 vCPUs (AMD EPYC).", "HSE06 single point (109 atoms): 32 s on one H200.", "ωB97M-V single point (109 atoms): 61 s on one H200.", "run in the DFT code that needed more memory: 50 s on 8 vCPUs (AMD EPYC)."]}